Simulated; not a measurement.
{"formula": "Er2MoO6", "space_group": "C2/c", "property": "band gap", "method": {"name": "HSE06, without phonons or spin–orbit coupling", "program": "our DFT code", "known_error": "In our tests on 25 oxides of early transition metals to which it gave 2 to 4 eV, HSE06 missed the measured gap, mostly an edge of absorption, by 0.4 eV on average, and was usually too wide."}, "notes": ["Real 4f levels can lie within the gap, and absorb light below it.", "Coordinates of k are in the reciprocal axes of the conventional cell.", "The remaining notes are on the crystal's structure and ground state.", "Er is calculated as trivalent, with its 4f electrons held in the core, so their moment and levels are left out. Its PAW file is pslibrary's, regenerated with an added f projector that was set by agreement with VASP."], "values": {"band_gap_eV": 3.3, "gap_type": "indirect, but nearly direct", "valence_top_at": "Γ", "conduction_bottom_at": "zone-boundary point k = (1, 0, 0)", "least_direct_gap_eV": 3.31, "least_direct_gap_at": "zone-boundary point k = (1, 0, 0)"}, "structure": {"cell": {"a": 16.235, "b": 10.911, "c": 5.29, "beta": 108.41}, "sites": [["Er", "4e", 0, 0.1067, 0.25], ["Er", "4e", 0, 0.6365, 0.25], ["Er", "8f", 0.1671, 0.1164, 0.8778], ["Mo", "8f", 0.1548, 0.3598, 0.4379], ["O", "8f", 0.0718, 0.2348, 0.582], ["O", "8f", 0.0796, 0.4694, 0.4869], ["O", "8f", 0.0913, 0.0189, 0.0789], ["O", "8f", 0.1057, 0.2798, 0.1279], ["O", "8f", 0.2285, 0.2959, 0.7431], ["O", "8f", 0.237, 0.4488, 0.3621]], "relaxed_in": "r²SCAN", "starting_structure": "a measured one from the Crystallography Open Database"}, "ground_state": {"method": "r²SCAN", "program": "our DFT code", "energy_above_hull_meV_per_atom": 0, "band_gap_eV": 2.26, "magnetic_order_without_4f_moments": "none"}, "run_times": {"this_property": ["Our DFT code, HSE06 single point with band energies (36 atoms, 30 k-points, bands at 5 k-points): 9.0 min on 16 vCPUs (AMD EPYC)."]}}